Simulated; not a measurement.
{"formula": "AgIr(SO4)2", "space_group": "C2/m", "property": "dielectric response", "method": {"name": "r²SCAN perturbation theory, at 0 K", "program": "dft", "known_error": "In our tests against measurements, in r²SCAN, electronic permittivities under 5, in transition metals' compounds, were typically 10% off (4 crystals), and static ones under 20 were 4% off (85, mostly measured at room temperature)."}, "notes": ["The indices and the reflectance, at normal incidence, hold well below the gap and above the vibrations, and the polarisability is by Clausius and Mossotti's relation. A single permittivity is a mean over directions, and the single index and the reflectance follow from the mean electronic permittivity. The principal indices are listed lowest first, and the birefringence is their spread.", "Tensors have x along a and y in the plane of a and b, and a Born tensor is that of the atom at its site's listed position, with a row for each direction of the field. An element's sites are numbered in the structure's order.", "The listed frequencies are harmonic, at Γ and transverse, with each degenerate set given once, and a negative one is imaginary. Stability away from Γ wasn't calculated.", "The values leave out spin–orbit coupling.", "The remaining notes are on the crystal's structure and ground state.", "r²SCAN puts Cu's and Ag's filled d levels too high, so such a compound's gap is typically 0.8 to 1.5 eV too narrow, and can close."], "caution": "Some of these results are doubtful; see the notes after them.", "structure": {"cell": {"a": 7.971, "b": 5.164, "c": 7.334, "beta": 93.21}, "sites": [["Ag", "2a", 0, 0, 0], ["Ir", "2c", 0, 0, 0.5], ["S", "4i", 0.3666, 0, 0.7143], ["O", "4i", 0.2544, 0, 0.5464], ["O", "4i", 0.2884, 0, 0.8865], ["O", "8j", 0.0209, 0.2643, 0.2932]], "relaxed_in": "r²SCAN", "starting_structure": "a calculated one, made by putting other elements into a structure from the Materials Project or the Crystallography Open Database and relaxing it with the learned potential PET-OMat"}, "values": {"static_permittivity": 7.25, "electronic_permittivity": 3.53, "ionic_permittivity": 3.72, "refractive_index": 1.88, "principal_refractive_indices": [1.818, 1.906, 1.909], "birefringence": 0.091, "reflectance_below_the_gap": 0.093, "electronic_polarisability_Å3_per_formula_unit": 16.4, "static_permittivity_tensor": [[6.76, 0, 0.16], [0, 9.93, 0], [0.16, 0, 5.05]], "electronic_permittivity_tensor": [[3.56, 0, -0.14], [0, 3.64, 0], [-0.14, 0, 3.38]], "born_charges_e": [{"site": "Ag", "mean": 1.47, "tensor": [[1.32, 0, 0.01], [0, 1.24, 0], [-0.23, 0, 1.85]]}, {"site": "Ir", "mean": 2.69, "tensor": [[3.02, 0, -0.23], [0, 2.89, 0], [0.22, 0, 2.17]]}, {"site": "S", "mean": 4.22, "tensor": [[4.18, 0, 0.97], [0, 5.17, 0], [-0.46, 0, 3.32]]}, {"site": "O1", "mean": -1.5, "tensor": [[-2.38, 0, -1.45], [0, -0.77, 0], [-0.69, 0, -1.34]]}, {"site": "O2", "mean": -1.42, "tensor": [[-1.36, 0, 0.34], [0, -1.15, 0], [0.62, 0, -1.76]]}, {"site": "O3", "mean": -1.69, "tensor": [[-1.3, -1.03, 0.13], [-1.06, -2.66, 0.46], [0.26, 0.49, -1.11]]}], "infrared_active_frequencies_cm-1": [50, 60, 118, 122, 184, 218, 269, 277, 392, 443, 507, 579, 586, 697, 914, 926, 1025, 1226], "permittivity_that_each_adds": [1.18, 0.39, 0.0, 0.34, 0.2, 0.01, 0.36, 0.12, 0.02, 0.03, 0.04, 0.03, 0.04, 0.05, 0.47, 0.1, 0.23, 0.1], "other_optical_frequencies_cm-1": [-27, 125, 206, 213, 302, 351, 423, 508, 569, 582, 691, 960, 981, 1090, 1283], "highest_polar_longitudinal_frequency_cm-1": 1279}, "ground_state": {"method": "r²SCAN", "program": "dft", "energy_above_hull_meV_per_atom": 0, "magnetic_order": "none"}, "notes_on_the_results": {"notes": ["Of the 3.72 that the ions add to the mean permittivity, 1.18 comes from the vibration at 50 cm⁻¹ (kinetic energy 74% Ag, 12% O and 11% Ir), 0.47 from that at 914 cm⁻¹ (59% O and 41% S) and 0.39 from that at 60 cm⁻¹ (77% Ag and 15% Ir).", "The lowest optical vibration's kinetic energy is 100% O, and the highest one's 57% O and 43% S.", "The lowest frequency is too near zero to tell whether the crystal would distort, since for such a vibration a real one under 32 cm⁻¹ can't be told from an imaginary one.", "By site, the lowest vibration's kinetic energy is 84% O3 and 15% O2.", "The structure's symmetry forbids piezoelectricity."]}, "run_times": {"this_property": ["r²SCAN DFPT Γ-point phonons, permittivity and Born charges with their ground state (12 atoms, 96 k-points, further k-points of its own for the field's response): 40 s on 16 vCPUs (AMD EPYC)."]}}